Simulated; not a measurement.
{"formula": "BaLa2O4", "space_group": "C2/c", "property": "band gap", "method": {"name": "HSE06, without phonons or spin–orbit coupling, but for the values that name the coupling", "program": "dft", "known_error": "In our tests on crystals other than halides to which it gave 4 to 6 eV, HSE06 missed 14 measured band gaps by 0.4 eV on average, nearly always too narrow, and 28 edges of absorption by as much, either way."}, "notes": ["Coordinates of k are in the reciprocal axes of the conventional cell."], "caution": "The crystal's structure or ground state is in some doubt; see the notes after the results.", "structure": {"cell": {"a": 11.019, "b": 6.497, "c": 23.344, "beta": 90.65}, "sites": [["Ba", "4e", 0, 0.3796, 0.25], ["Ba", "8f", 0.1639, 0.1056, 0.6481], ["La", "8f", 0.0051, 0.3893, 0.4262], ["La", "8f", 0.1642, 0.1065, 0.9494], ["La", "8f", 0.17, 0.1173, 0.805], ["O", "4a", 0, 0, 0], ["O", "4e", 0, 0.9821, 0.25], ["O", "8f", 0.0408, 0.3027, 0.877], ["O", "8f", 0.1417, 0.1691, 0.3786], ["O", "8f", 0.1442, 0.435, 0.997], ["O", "8f", 0.1696, 0.2888, 0.1252], ["O", "8f", 0.2024, 0.4256, 0.7549]], "relaxed_in": "r²SCAN", "starting_structure": "a calculated one from the Alexandria database"}, "values": {"band_gap_eV": 4.75, "gap_type": "indirect", "valence_top_at": "zone-boundary point k = (1, 0, 0)", "conduction_bottom_at": "Γ", "least_direct_gap_eV": 4.79, "least_direct_gap_at": "Γ", "band_gap_with_spin_orbit_eV": 4.71}, "ground_state": {"method": "r²SCAN", "program": "dft", "energy_above_hull_meV_per_atom": 68, "band_gap_eV": 3.81, "magnetic_order": "none"}, "notes_on_the_results": {"notes": ["The gap with spin–orbit coupling is HSE06's, less the 0.04 eV that the coupling takes from the gap in r²SCAN on this structure.", "The remaining notes are on the crystal's structure and ground state.", "The crystal lies 68 meV per atom above another structure of this formula, one from the Materials Project in space group Pnma."]}, "run_times": {"this_property": ["HSE06 single point with band energies (42 atoms, 9 k-points, bands at 5 k-points): 61 s on 32 vCPUs (Intel Xeon).", "r²SCAN+SOC single point with band energies (42 atoms, 12 k-points, with a search for the band edges over many further k-points): 90 s on 16 vCPUs (Intel Xeon).", "Together these used 57 vCPU-minutes.", "Of these, the runs added for a study of the band edges with spin–orbit coupling (methods run: r²SCAN+SOC) used 24 vCPU-minutes.", "A calculation may also rest on runs that weren't added for it."]}}